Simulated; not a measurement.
{"formula": "Y2Ni4Sn3", "space_group": "Cmce", "property": "plasma frequency and Fermi velocity", "method": {"name": "r²SCAN", "program": "The DFT code and BoltzTraP2 26.3.1", "known_error": "In our tests on 28 metals, its plasma frequencies missed the measured ones by 13% in the median and were mostly too high, most of all in the magnets Fe and FeSn, at 1.7 and 2.6 times the measured."}, "notes": ["BoltzTraP2 interpolated the bands from 763 irreducible k-points. The sums over the Fermi surface are at 300 K, without spin–orbit coupling. The plasma frequency is Drude's, unscreened. All electrons are taken to have one mean free path λ, which isn't calculated. Correlations that make electrons heavier are left out."], "structure": {"cell": {"a": 5.885, "b": 15.902, "c": 6.914}, "sites": [["Y", "8f", 0, 0.1025, 0.4137], ["Ni", "8e", 0.25, 0.4257, 0.25], ["Ni", "8f", 0, 0.1636, 0.0085], ["Sn", "4a", 0, 0, 0], ["Sn", "8e", 0.25, 0.2615, 0.25]], "relaxed_in": "r²SCAN", "starting_structure": "a calculated one from the Alexandria database"}, "values": {"plasma_frequency_eV": 2.95, "rms_fermi_velocity_1e5_m_per_s": 3.53, "resistivity_times_mean_free_path_1e-16_ohm_m2": 21.5, "lowest_plasma_frequency_eV": 2.81, "highest_plasma_frequency_eV": 3.11, "resistivity_times_mean_free_path_along_best_axis_1e-16_ohm_m2": 20.1, "resistivity_times_mean_free_path_along_worst_axis_1e-16_ohm_m2": 22.6}, "ground_state": {"method": "r²SCAN", "program": "dft", "energy_above_hull_meV_per_atom": 89, "magnetic_order": "none"}, "notes_on_the_results": {"notes": ["The plasma frequency is 3.11 eV along a, 2.92 along b and 2.81 along c, with a root mean square of 2.95. On their own k-mesh, these sums have 0.48 states per eV and atom at the Fermi level.", "The resistivity times λ is 20.1 × 10⁻¹⁶ Ω m² along a, 22.1 along b and 22.6 along c, with a harmonic mean of 21.5."]}, "run_times": {"this_property": ["r²SCAN single point with band energies, 7 runs (18 atoms, 160 k-points): from 20 s (bands at 50 k-points) to 1.7 min (bands at 320 k-points) on 16 vCPUs (Intel Xeon), summing to 7.2 min.", "BoltzTraP2, band interpolation and Boltzmann transport, 4 runs (18 atoms): from 3 s (8 bands, 50 irreducible k-points) to 8 s (9 bands, 763 irreducible k-points) on 4 vCPUs (AMD EPYC), summing to 19 s.", "Together these used 1.9 vCPU-hours."]}}